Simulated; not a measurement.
{"formula": "RbOH", "space_group": "Cmc2_1", "property": "Bader charges", "method": {"name": "r²SCAN, with Bader's analysis of the density", "program": "our DFT code", "known_error": "In our tests on over 100 crystals, our DFT code's and VASP's mean charges of an element differed by 0.01 e in the median, and by about 0.3 e at most, in perchlorates, where our DFT code's match a calculation with all the electrons."}, "notes": ["A Bader charge is not an oxidation state: in a salt it's usually smaller, and in an alloy it also counts how the atoms share the space.", "Our own script averages the atoms' charges, and gives any maximum of the density on a bond between two like atoms of a non-metal or metalloid to those atoms.", "The remaining notes are on the crystal's structure and ground state.", "The gap in r²SCAN is typically 20 to 30% too narrow, by our tests."], "values": {"mean_charges_e": {"Rb": 0.84, "O": -1.37, "H": 0.53}, "mean_basin_volumes_Å3": {"Rb": 25.8, "O": 19.1, "H": 2.2}}, "structure": {"cell": {"a": 4.121, "b": 10.845, "c": 4.217}, "sites": [["Rb", "4a", 0, 0.1381, 0], ["O", "4a", 0, 0.3995, 0.0232], ["H", "4a", 0, 0.4656, 0.8678]], "relaxed_in": "r²SCAN", "starting_structure": "a calculated one from the Materials Project"}, "ground_state": {"method": "r²SCAN", "program": "our DFT code", "energy_above_hull_meV_per_atom": 0, "magnetic_order": "none"}, "run_times": {"this_property": ["Our DFT code, r²SCAN single point with Bader charges (6 atoms, 420 k-points): 7 s on 4 vCPUs (AMD EPYC)."]}}